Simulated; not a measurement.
{"film": "amorphous SiOCN with 11% H", "gas": "H₂", "bond": "Si–N", "reaction": "Si–N + H₂ → Si–H + H–N", "method": "Plane-wave PAW DFT in VASP 6.6.1, at Γ, in fixed periodic cells with one molecule and no spin. The learned potential PET-MAD, with D3(BJ), proposed paths from each bond's roomiest sides, chose the bonds that DFT repeats, and chose the optimiser's steps. r²SCAN+rVV10 converged every minimum and saddle on its own forces at 400 eV, and relaxed down both sides of each saddle. Vibrations, and the energies that an outcome or a doubt quotes, are also at those settings. The other energies are single points at those structures, at 600 eV and with harder PAW datasets for most non-metals, in r²SCAN+rVV10, r²SCAN, rev-vdW-DF2 and PBE0-D3(BJ), of which the last three may prefer other structures. The top and the products were also tried as a triplet and with opposed spins, in r²SCAN+rVV10.", "cells": "The film is modelled by 5 periodic cells, with no surface, which were chosen from 12 for a low energy and a wide gap. Each was built from chosen groups, with no dangling bond, by Wooten, Winer and Weaire's bond switching on our own rough springs, at a chosen 2.25 g/cm³, so its chemistry is assumed, and a deposited film has more defects. The learned potential PET-MAD-S 1.6 then relaxed each, with or without a brief anneal, and kept whichever of 40 or more local disturbances lowered it, and r²SCAN+rVV10 relaxed it to zero stress. This record uses 3 of them, with their atoms relaxed again in VASP.", "atoms_in_a_cell": {"Si": 40, "O": 40, "N": 18, "C": 10, "H": 14}, "check_against_measurements": "These reactions missed our check against the literature, which is thin, and covers only H₂O and H₂ at Si–O, Ge–O, Si–Si and Si–N. With zero-point energies, r²SCAN+rVV10's lowest energies of reaction were 0.5 to 1.6 eV under four measured enthalpies, in silica, a sodium silicate and amorphous silicon, with one sign right. That mean error of 1.1 eV, or 530% of their size, misses both our first mark of 35% and the looser 0.3 eV that replaced it. Looking afterwards, we found each measured value between our lowest and typical ones, so these quickly made cells' most strained bonds are probably weaker than those that such measurements see. Only two of three measured orders were right, as H₂ came out harder to free from silicon than from its nitride. Two barriers met their mark of 25% on average, which says little: H₂'s release from silicon was 36% too high, and SiO₂'s typical barrier for H₂O matched a value that a model only extrapolates from the growth of cracks.", "known_errors": "In 14 such reactions of small molecules, all four functionals put the top too low against CCSD(T), by 0.16 to 0.23 eV on average (12 to 18%). So their agreement doesn't bound the error, and a rate may be 10³ to 10⁴ times too high at 25 °C, though tunnelling would raise the true one. Their energies of reaction were 0.03 to 0.05 eV off (4 to 8%). At 26 bonds in films, none of them a sulphide or selenide, our second DFT code agreed in r²SCAN+rVV10 to about 0.01 eV (1 to 2%). So did a 2×2×2 mesh, but for In₂O₃ and silicon's Si–Si, where it was 0.05 to 0.08 eV higher (3 to 13%). The search can miss the molecule's lowest pose near a bond, which leaves a barrier too low. The rest is by the learned potential. In a cell twice as wide, tops moved by 0.05 eV on average (3%) and products by 0.08 eV (13%), mostly down. The choice of random bonds leaves a typical value unsure by about 0.2 eV (11% of a top, and 27% of an energy of reaction), and a lowest value depends on these cells' few most strained bonds. In eight cases of silicon's compounds with no metal, a search with twice the effort moved no lowest or median top or energy of reaction by over 0.07 eV (7% of their mean size).", "definitions": "The molecule H–Y splits across one of the film's bonds M–X, to give M–Y and X–H. Here M is Si, X is N, and Y is the molecule's other H. Energies over the free gas include the strain of making room in a cell of fixed volume, which a surface would spare, and which can outweigh the bonds' own energies in a dense film or for a large molecule. The molecule reacts alone, inside the film. A second molecule, a surface, a charge or a radical can lower the barrier greatly. Other reactions, as where H goes to an atom that isn't bonded to M, weren't searched, and may be easier or end lower. These products too may lie lower once they have moved further apart. The top is the path's highest saddle, and the barrier counts from the lowest minimum found before it, which is usually the intact molecule near the bond or bound to M. Its way through the film to that minimum isn't included, and may be the slower step. The potential also proposed other forms of the molecule and of the products near the path's two ends, and the ways between those and the path weren't followed. The energy of reaction is that of the products' lowest form found. Where the film relaxed lower once the gas was taken away, energies count from that. Rates are for one bond, by harmonic transition-state theory, with no tunnelling or back reaction. Only the molecule, M, X and X's own H vibrate, none more softly than 60 cm⁻¹. A prefactor goes with the barrier as given, and so holds the zero-point term. The rate at 1 bar is the rate once there times the chance that a molecule is there, in equilibrium with an ideal gas, and free energies have each gas at 1 bar. The film needn't last at these temperatures.", "search": "The cells have 150 such bonds. The potential searched 24 at random, and 24 more whose tops or products were their cell's lowest in a quicker look at the rest. At the random ones it found a saddle at 24. Those counts aren't DFT's. At each bond with a barrier the potential then tried eight more poses of the intact molecule, and any in which the film had moved far or settled was passed over. DFT relaxed the lowest if it looked likely to add at least 0.08 eV and a tenth to the barrier, beyond any lasting change of the film at the path's start. ", "summary_eV": {"the lowest top over the free gas": {"r²SCAN+rVV10": 1.77, "r²SCAN": 1.86, "rev-vdW-DF2": 1.76, "PBE0-D3(BJ)": 1.72}, "the barrier at the bond with the lowest top": {"r²SCAN+rVV10": 1.89, "r²SCAN": 1.9, "rev-vdW-DF2": 1.9, "PBE0-D3(BJ)": 1.88}, "the lowest energy of reaction": {"r²SCAN+rVV10": -0.27, "r²SCAN": -0.17, "rev-vdW-DF2": -0.13, "PBE0-D3(BJ)": -0.31}, "a typical top over the free gas": {"r²SCAN+rVV10": 2.62, "r²SCAN": 2.72, "rev-vdW-DF2": 2.57, "PBE0-D3(BJ)": 2.51, "note": "It's over 3 bonds. M and X stay bonded at 3 of them. A doubt at one of them: The path's own end is only 0.12 eV under its top, so the way on to the products' lowest form may pass higher."}, "a typical barrier": {"r²SCAN+rVV10": 2.17, "r²SCAN": 2.17, "rev-vdW-DF2": 2.11, "PBE0-D3(BJ)": 2.12, "note": "It's over 3 bonds. M and X stay bonded at 3 of them. A doubt at one of them: The path's own end is only 0.12 eV under its top, so the way on to the products' lowest form may pass higher."}, "a typical energy of reaction": {"r²SCAN+rVV10": 1.74, "r²SCAN": 1.84, "rev-vdW-DF2": 1.71, "PBE0-D3(BJ)": 1.59, "note": "It's over 3 bonds. M and X stay bonded at 3 of them."}}, "methods_agree_on": {"the sign of the lowest energy of reaction": true, "the sign of a typical energy of reaction": true, "the order of the bonds' tops": true, "the order of their energies of reaction": true}, "bonds": [{"cell": 1, "atoms_M_and_X": [4, 83], "chosen_for": "being typical", "outcome": "The path has one saddle. The barrier counts from another minimum of the molecule's, which lies 1.35 eV under the path's start. The products' lowest form is 0.53 eV under the path's own end. M and X stay bonded in the products.", "over_the_free_gas_and_the_bare_film_eV": {"before the top": {"r²SCAN+rVV10": 0.14, "r²SCAN": 0.26, "rev-vdW-DF2": 0.19, "PBE0-D3(BJ)": 0.11}, "top": {"r²SCAN+rVV10": 2.72, "r²SCAN": 2.83, "rev-vdW-DF2": 2.64, "PBE0-D3(BJ)": 2.62}, "products": {"r²SCAN+rVV10": 2.06, "r²SCAN": 2.16, "rev-vdW-DF2": 1.99, "PBE0-D3(BJ)": 1.93}}, "barrier_eV": {"r²SCAN+rVV10": 2.58, "r²SCAN": 2.57, "rev-vdW-DF2": 2.46, "PBE0-D3(BJ)": 2.51}, "r²SCAN+rVV10": {"zero-point_energies_to_add_eV": {"before the top": 0.12, "top": 0.17, "products": 0.32}, "top's_imaginary_wavenumber_with_the_rest_of_the_film_held_per_cm": 757, "bare_film": {"M's_neighbours_Å": "O 1.63, N 1.71, N 1.72, N 1.75", "X's_neighbours_Å": "Si 1.70, Si 1.71, Si 1.72", "angles_at_X_from_M_degrees": [117, 135], "distances_Å": {"M–X": 1.71}, "Bader_charges": {"M": 3.14, "X": -2.34}, "gap_at_Γ_eV": {"r²SCAN+rVV10": 4.89, "PBE0-D3(BJ)": 6.67}}, "before the top": {"distances_Å": {"M–X": 1.71, "M–Y": 4.69, "Y–H": 0.74, "X–H": 5.01}, "Bader_charges": {"M": 3.14, "X": -2.34, "Y": -0.01, "H": 0.01}, "Y's_neighbours_Å": "H 0.74", "gap_at_Γ_eV": {"r²SCAN+rVV10": 4.91, "PBE0-D3(BJ)": 6.68}}, "top": {"distances_Å": {"M–X": 1.84, "M–Y": 1.71, "Y–H": 1.13, "X–H": 1.18}, "Bader_charges": {"M": 3.12, "X": -2.15, "Y": -0.6, "H": 0.4}, "gap_at_Γ_eV": {"r²SCAN+rVV10": 4.39, "PBE0-D3(BJ)": 6.04}}, "products": {"distances_Å": {"M–X": 1.88, "M–Y": 1.51, "Y–H": 3.21, "X–H": 1.03}, "Bader_charges": {"M": 3.07, "X": -2.06, "Y": -0.71, "H": 0.46}, "Y's_neighbours_Å": "Si 1.51", "gap_at_Γ_eV": {"r²SCAN+rVV10": 4.3, "PBE0-D3(BJ)": 6.0}}, "atoms_about_M_at_the_top_Å": "Si(M) 0.00 0.00 0.00; O -1.36 0.07 0.95; H(Y) 1.28 -0.41 -1.07; N 1.21 -0.32 1.21; N -0.07 1.46 -1.01; H(H) 0.51 -1.22 -1.23; N(X) -0.54 -1.55 -0.83; Si 1.57 1.64 -1.54; Si 1.02 -1.91 1.81; Si 2.80 0.06 0.65; Si -1.92 -1.05 2.01; O 2.65 1.27 -0.41; Si -1.57 1.65 -1.93; Si -1.63 -1.39 -2.18; O -2.17 0.12 -2.17; Si -0.27 -3.26 -0.49; C 1.31 -3.15 0.39; O 1.71 0.84 -2.94; O 1.93 -2.36 -2.21; O -0.54 -1.69 -3.39; Si 2.69 -2.64 -0.74; N 3.65 -1.34 0.02; N -2.80 -2.62 -1.84; O -1.38 -4.03 0.39; Si 0.64 -2.85 -3.14; C -0.36 -4.13 -2.14", "rates": {"25 °C": {"log10_prefactor_per_s": 11.6, "log10_rate_once_there_per_s": -32.0, "log10_rate_at_1_bar_per_s": -41.3, "its_range_over_the_methods": [-43.2, -39.6], "free_energy_of_reaction_eV": 2.69}, "400 °C": {"log10_prefactor_per_s": 11.7, "log10_rate_once_there_per_s": -7.7, "log10_rate_at_1_bar_per_s": -14.8, "its_range_over_the_methods": [-15.6, -14.0], "free_energy_of_reaction_eV": 3.21}, "900 °C": {"log10_prefactor_per_s": 11.5, "log10_rate_once_there_per_s": 0.4, "log10_rate_at_1_bar_per_s": -5.9, "its_range_over_the_methods": [-6.3, -5.4], "free_energy_of_reaction_eV": 3.93}}}, "doubts": ["Some of these results are doubtful; see the notes after them."], "notes_on_the_results": {"doubts": ["The path's own end is only 0.12 eV under its top, so the way on to the products' lowest form may pass higher."]}}, {"cell": 1, "atoms_M_and_X": [21, 81], "chosen_for": "a low top", "outcome": "The path has 2 saddles. M and X stay bonded in the products.", "over_the_free_gas_and_the_bare_film_eV": {"before the top": {"r²SCAN+rVV10": -0.12, "r²SCAN": -0.04, "rev-vdW-DF2": -0.14, "PBE0-D3(BJ)": -0.15}, "top": {"r²SCAN+rVV10": 2.02, "r²SCAN": 2.13, "rev-vdW-DF2": 1.98, "PBE0-D3(BJ)": 1.89}, "products": {"r²SCAN+rVV10": 1.47, "r²SCAN": 1.57, "rev-vdW-DF2": 1.53, "PBE0-D3(BJ)": 1.3}}, "barrier_eV": {"r²SCAN+rVV10": 2.14, "r²SCAN": 2.16, "rev-vdW-DF2": 2.13, "PBE0-D3(BJ)": 2.04}, "r²SCAN+rVV10": {"zero-point_energies_to_add_eV": {"before the top": 0.04, "top": 0.21, "products": 0.28}, "top's_imaginary_wavenumber_with_the_rest_of_the_film_held_per_cm": 162, "each_step's_start,_saddle_and_end_over_the_path's_start,_at_the_search's_settings,_eV": [[0.0, 1.48, 1.41], [1.41, 2.15, 1.61]], "bare_film": {"M's_neighbours_Å": "O 1.63, O 1.69, N 1.73, C 1.93", "X's_neighbours_Å": "Si 1.73, Si 1.75, Si 1.78", "angles_at_X_from_M_degrees": [107, 135], "distances_Å": {"M–X": 1.73}, "Bader_charges": {"M": 3.07, "X": -2.31}, "gap_at_Γ_eV": {"r²SCAN+rVV10": 4.89, "PBE0-D3(BJ)": 6.67}}, "before the top": {"distances_Å": {"M–X": 1.73, "M–Y": 3.93, "Y–H": 0.75, "X–H": 3.92}, "Bader_charges": {"M": 3.08, "X": -2.31, "Y": -0.01, "H": 0.01}, "Y's_neighbours_Å": "H 0.75", "gap_at_Γ_eV": {"r²SCAN+rVV10": 4.96, "PBE0-D3(BJ)": 6.75}}, "top": {"distances_Å": {"M–X": 1.88, "M–Y": 1.85, "Y–H": 1.78, "X–H": 1.03}, "Bader_charges": {"M": 3.02, "X": -2.05, "Y": -0.65, "H": 0.48}, "gap_at_Γ_eV": {"r²SCAN+rVV10": 4.3, "PBE0-D3(BJ)": 5.92}}, "products": {"distances_Å": {"M–X": 2.05, "M–Y": 1.51, "Y–H": 2.13, "X–H": 1.02}, "Bader_charges": {"M": 2.99, "X": -1.99, "Y": -0.67, "H": 0.44}, "Y's_neighbours_Å": "Si 1.51", "gap_at_Γ_eV": {"r²SCAN+rVV10": 4.89, "PBE0-D3(BJ)": 6.66}}, "atoms_about_M_at_the_top_Å": "Si(M) 0.00 0.00 0.00; O -1.41 -0.54 -0.62; O -0.64 0.55 1.58; H(Y) 0.81 -0.16 -1.66; N(X) 0.84 1.66 -0.23; C 1.23 -1.38 0.30; H(H) 1.43 1.38 -1.02; Si -2.05 -2.03 -0.34; Si 2.40 -1.25 -1.18; Si 2.07 -0.98 1.86; Si 1.97 1.96 1.19; N 2.84 0.55 1.57; Si 0.18 3.23 -0.96; O 1.00 2.31 2.40; H 3.21 1.22 -1.56; C 3.59 0.25 -1.20; O 2.07 -2.09 -2.59; O 1.43 3.38 -1.96; O 0.15 4.16 0.35; O 3.02 3.11 0.73", "rates": {"25 °C": {"log10_prefactor_per_s": 8.1, "log10_rate_once_there_per_s": -28.1, "log10_rate_at_1_bar_per_s": -30.1, "its_range_over_the_methods": [-31.9, -27.9], "free_energy_of_reaction_eV": 2.06}, "400 °C": {"log10_prefactor_per_s": 8.8, "log10_rate_once_there_per_s": -7.2, "log10_rate_at_1_bar_per_s": -9.9, "its_range_over_the_methods": [-10.7, -8.9], "free_energy_of_reaction_eV": 2.56}, "900 °C": {"log10_prefactor_per_s": 8.9, "log10_rate_once_there_per_s": -0.3, "log10_rate_at_1_bar_per_s": -3.0, "its_range_over_the_methods": [-3.5, -2.4], "free_energy_of_reaction_eV": 3.24}}}}, {"cell": 1, "atoms_M_and_X": [33, 102], "chosen_for": "a low top", "outcome": "The path has 2 saddles.", "over_the_free_gas_and_the_bare_film_eV": {"before the top": {"r²SCAN+rVV10": -0.12, "r²SCAN": -0.04, "rev-vdW-DF2": -0.14, "PBE0-D3(BJ)": -0.15}, "top": {"r²SCAN+rVV10": 1.77, "r²SCAN": 1.86, "rev-vdW-DF2": 1.76, "PBE0-D3(BJ)": 1.72}, "products": {"r²SCAN+rVV10": 0.77, "r²SCAN": 0.85, "rev-vdW-DF2": 0.85, "PBE0-D3(BJ)": 0.65}}, "barrier_eV": {"r²SCAN+rVV10": 1.89, "r²SCAN": 1.9, "rev-vdW-DF2": 1.9, "PBE0-D3(BJ)": 1.88}, "r²SCAN+rVV10": {"zero-point_energies_to_add_eV": {"before the top": 0.04, "top": 0.12, "products": 0.27}, "top's_imaginary_wavenumber_with_the_rest_of_the_film_held_per_cm": 1261, "each_step's_start,_saddle_and_end_over_the_path's_start,_at_the_search's_settings,_eV": [[0.0, 1.89, 1.24], [1.24, 1.29, 0.91]], "bare_film": {"M's_neighbours_Å": "O 1.66, N 1.74, C 1.83, C 1.91", "X's_neighbours_Å": "H 1.02, Si 1.73, Si 1.74", "angles_at_X_from_M_degrees": [113, 121], "distances_Å": {"M–X": 1.74}, "Bader_charges": {"M": 2.99, "X": -1.98}, "gap_at_Γ_eV": {"r²SCAN+rVV10": 4.89, "PBE0-D3(BJ)": 6.67}}, "before the top": {"distances_Å": {"M–X": 1.73, "M–Y": 3.28, "Y–H": 0.75, "X–H": 3.59}, "Bader_charges": {"M": 2.99, "X": -1.97, "Y": 0.0, "H": 0.0}, "Y's_neighbours_Å": "H 0.75", "gap_at_Γ_eV": {"r²SCAN+rVV10": 4.96, "PBE0-D3(BJ)": 6.75}}, "top": {"distances_Å": {"M–X": 1.88, "M–Y": 1.78, "Y–H": 1.13, "X–H": 1.23}, "Bader_charges": {"M": 2.93, "X": -1.81, "Y": -0.55, "H": 0.4}, "gap_at_Γ_eV": {"r²SCAN+rVV10": 4.59, "PBE0-D3(BJ)": 6.23}}, "products": {"distances_Å": {"M–X": 3.09, "M–Y": 1.46, "Y–H": 2.11, "X–H": 1.01}, "Bader_charges": {"M": 2.87, "X": -1.61, "Y": -0.66, "H": 0.43}, "Y's_neighbours_Å": "Si 1.46", "gap_at_Γ_eV": {"r²SCAN+rVV10": 4.82, "PBE0-D3(BJ)": 6.59}}, "atoms_about_M_at_the_top_Å": "Si(M) 0.00 0.00 0.00; O -0.93 0.38 1.32; H(Y) 0.31 -1.53 0.84; H(H) 1.19 -0.88 1.13; N(X) 1.66 0.22 0.86; C -0.04 1.75 -0.80; C -0.55 -1.16 -1.44; H -1.51 -1.56 -1.07; H 0.13 -2.01 -1.43; H 2.50 0.11 0.29; Si -1.61 1.80 -1.71; Si 1.75 1.57 1.98; O 0.82 2.84 1.60; O 1.28 1.12 3.45; O 3.29 2.03 1.87", "rates": {"25 °C": {"log10_prefactor_per_s": 9.5, "log10_rate_once_there_per_s": -22.6, "log10_rate_at_1_bar_per_s": -24.5, "its_range_over_the_methods": [-26.0, -23.6], "free_energy_of_reaction_eV": 1.34}, "400 °C": {"log10_prefactor_per_s": 9.4, "log10_rate_once_there_per_s": -4.8, "log10_rate_at_1_bar_per_s": -7.3, "its_range_over_the_methods": [-8.0, -6.9], "free_energy_of_reaction_eV": 1.8}, "900 °C": {"log10_prefactor_per_s": 9.2, "log10_rate_once_there_per_s": 1.1, "log10_rate_at_1_bar_per_s": -1.5, "its_range_over_the_methods": [-1.9, -1.2], "free_energy_of_reaction_eV": 2.43}}}}, {"cell": 2, "atoms_M_and_X": [2, 90], "chosen_for": "low products", "outcome": "The path has one saddle.", "over_the_free_gas_and_the_bare_film_eV": {"before the top": {"r²SCAN+rVV10": -0.13, "r²SCAN": -0.05, "rev-vdW-DF2": -0.16, "PBE0-D3(BJ)": -0.17}, "top": {"r²SCAN+rVV10": 2.26, "r²SCAN": 2.36, "rev-vdW-DF2": 2.28, "PBE0-D3(BJ)": 2.19}, "products": {"r²SCAN+rVV10": -0.27, "r²SCAN": -0.17, "rev-vdW-DF2": -0.13, "PBE0-D3(BJ)": -0.31}}, "barrier_eV": {"r²SCAN+rVV10": 2.4, "r²SCAN": 2.41, "rev-vdW-DF2": 2.44, "PBE0-D3(BJ)": 2.36}, "r²SCAN+rVV10": {"zero-point_energies_to_add_eV": {"before the top": 0.03, "top": 0.12, "products": 0.26}, "top's_imaginary_wavenumber_with_the_rest_of_the_film_held_per_cm": 1107, "bare_film": {"M's_neighbours_Å": "O 1.62, O 1.65, N 1.69, N 1.75", "X's_neighbours_Å": "Si 1.75, Si 1.78, Si 1.80", "angles_at_X_from_M_degrees": [125, 126], "distances_Å": {"M–X": 1.75}, "Bader_charges": {"M": 3.18, "X": -2.29}, "gap_at_Γ_eV": {"r²SCAN+rVV10": 4.34, "PBE0-D3(BJ)": 6.04}}, "before the top": {"distances_Å": {"M–X": 1.75, "M–Y": 4.06, "Y–H": 0.75, "X–H": 3.33}, "Bader_charges": {"M": 3.18, "X": -2.29, "Y": 0.02, "H": -0.02}, "Y's_neighbours_Å": "H 0.75", "gap_at_Γ_eV": {"r²SCAN+rVV10": 4.36, "PBE0-D3(BJ)": 6.04}}, "top": {"distances_Å": {"M–X": 1.93, "M–Y": 1.73, "Y–H": 1.18, "X–H": 1.21}, "Bader_charges": {"M": 3.14, "X": -2.09, "Y": -0.57, "H": 0.37}, "gap_at_Γ_eV": {"r²SCAN+rVV10": 4.45, "PBE0-D3(BJ)": 6.05}}, "products": {"distances_Å": {"M–X": 3.39, "M–Y": 1.47, "Y–H": 3.3, "X–H": 1.01}, "Bader_charges": {"M": 3.07, "X": -2.02, "Y": -0.64, "H": 0.48}, "Y's_neighbours_Å": "Si 1.47", "gap_at_Γ_eV": {"r²SCAN+rVV10": 4.28, "PBE0-D3(BJ)": 5.95}}, "atoms_about_M_at_the_top_Å": "Si(M) 0.00 0.00 0.00; O -1.58 0.22 -0.35; O -0.22 -1.69 0.11; N 1.20 -0.06 1.22; H(Y) 0.10 1.71 0.28; H(H) 0.73 1.52 -0.70; N(X) 0.82 0.72 -1.60; H 1.44 0.87 1.56; Si -0.14 1.76 -2.78; Si 2.42 0.31 -2.33; O 2.05 -0.73 -3.55; O 0.57 3.25 -2.75; N 2.88 1.79 -3.08", "rates": {"25 °C": {"log10_prefactor_per_s": 9.2, "log10_rate_once_there_per_s": -31.4, "log10_rate_at_1_bar_per_s": -32.8, "its_range_over_the_methods": [-34.4, -31.6], "free_energy_of_reaction_eV": 0.3}, "400 °C": {"log10_prefactor_per_s": 9.2, "log10_rate_once_there_per_s": -8.8, "log10_rate_at_1_bar_per_s": -11.0, "its_range_over_the_methods": [-11.7, -10.4], "free_energy_of_reaction_eV": 0.78}, "900 °C": {"log10_prefactor_per_s": 9.0, "log10_rate_once_there_per_s": -1.3, "log10_rate_at_1_bar_per_s": -3.5, "its_range_over_the_methods": [-3.9, -3.2], "free_energy_of_reaction_eV": 1.43}}}}, {"cell": 3, "atoms_M_and_X": [21, 83], "chosen_for": "being typical", "outcome": "The path has one saddle. M and X stay bonded in the products.", "over_the_free_gas_and_the_bare_film_eV": {"before the top": {"r²SCAN+rVV10": 1.34, "r²SCAN": 1.45, "rev-vdW-DF2": 1.36, "PBE0-D3(BJ)": 1.22}, "top": {"r²SCAN+rVV10": 2.49, "r²SCAN": 2.59, "rev-vdW-DF2": 2.46, "PBE0-D3(BJ)": 2.35}, "products": {"r²SCAN+rVV10": 1.44, "r²SCAN": 1.54, "rev-vdW-DF2": 1.43, "PBE0-D3(BJ)": 1.25}}, "barrier_eV": {"r²SCAN+rVV10": 1.15, "r²SCAN": 1.14, "rev-vdW-DF2": 1.09, "PBE0-D3(BJ)": 1.13}, "r²SCAN+rVV10": {"zero-point_energies_to_add_eV": {"before the top": 0.18, "top": 0.15, "products": 0.3}, "top's_imaginary_wavenumber_with_the_rest_of_the_film_held_per_cm": 1389, "bare_film": {"M's_neighbours_Å": "O 1.63, N 1.74, N 1.77, C 1.89", "X's_neighbours_Å": "Si 1.72, Si 1.77, Si 1.80", "angles_at_X_from_M_degrees": [107, 122], "distances_Å": {"M–X": 1.77}, "Bader_charges": {"M": 3.03, "X": -2.31}, "gap_at_Γ_eV": {"r²SCAN+rVV10": 4.68, "PBE0-D3(BJ)": 6.46}}, "before the top": {"distances_Å": {"M–X": 1.78, "M–Y": 2.4, "Y–H": 0.73, "X–H": 2.28}, "Bader_charges": {"M": 3.03, "X": -2.3, "Y": -0.07, "H": 0.05}, "Y's_neighbours_Å": "H 0.73", "gap_at_Γ_eV": {"r²SCAN+rVV10": 4.77, "PBE0-D3(BJ)": 6.55}}, "top": {"distances_Å": {"M–X": 1.91, "M–Y": 1.71, "Y–H": 1.08, "X–H": 1.26}, "Bader_charges": {"M": 3.0, "X": -2.12, "Y": -0.55, "H": 0.37}, "gap_at_Γ_eV": {"r²SCAN+rVV10": 4.52, "PBE0-D3(BJ)": 6.2}}, "products": {"distances_Å": {"M–X": 2.03, "M–Y": 1.52, "Y–H": 2.11, "X–H": 1.03}, "Bader_charges": {"M": 2.99, "X": -1.99, "Y": -0.7, "H": 0.45}, "Y's_neighbours_Å": "Si 1.52", "gap_at_Γ_eV": {"r²SCAN+rVV10": 4.35, "PBE0-D3(BJ)": 6.01}}, "atoms_about_M_at_the_top_Å": "Si(M) 0.00 0.00 0.00; O 0.57 0.54 1.46; H(Y) -0.75 -0.62 -1.40; N -0.14 1.49 -0.93; H(H) -1.59 -0.60 -0.72; C 1.45 -1.22 -0.12; N(X) -1.67 -0.74 0.53; Si -1.33 -2.47 0.40; Si 1.18 1.72 -2.08; Si -0.18 1.21 2.69; Si 0.94 -2.41 -1.57; O -1.78 1.26 2.23; O -0.18 -2.78 1.52; Si -2.70 -0.07 1.90; C -0.78 -3.17 -1.25; O 0.74 -1.61 -3.04; O -3.09 1.67 -1.05; O -2.40 -1.11 -2.99; Si -1.96 -2.65 -2.63; O -2.66 -1.06 3.19; N -2.73 -3.35 0.78; H -4.48 -0.09 0.29", "rates": {"25 °C": {"log10_prefactor_per_s": 13.2, "log10_rate_once_there_per_s": -6.2, "log10_rate_at_1_bar_per_s": -37.1, "its_range_over_the_methods": [-38.8, -34.7], "free_energy_of_reaction_eV": 2.05}, "400 °C": {"log10_prefactor_per_s": 12.8, "log10_rate_once_there_per_s": 4.2, "log10_rate_at_1_bar_per_s": -12.9, "its_range_over_the_methods": [-13.7, -11.8], "free_energy_of_reaction_eV": 2.57}, "900 °C": {"log10_prefactor_per_s": 12.5, "log10_rate_once_there_per_s": 7.6, "log10_rate_at_1_bar_per_s": -4.7, "its_range_over_the_methods": [-5.2, -4.1], "free_energy_of_reaction_eV": 3.27}}}}, {"cell": 3, "atoms_M_and_X": [31, 94], "chosen_for": "being typical", "outcome": "The path has one saddle. The products' lowest form is 0.68 eV under the path's own end. M and X stay bonded in the products.", "over_the_free_gas_and_the_bare_film_eV": {"before the top": {"r²SCAN+rVV10": -0.13, "r²SCAN": -0.05, "rev-vdW-DF2": -0.17, "PBE0-D3(BJ)": -0.17}, "top": {"r²SCAN+rVV10": 2.64, "r²SCAN": 2.74, "rev-vdW-DF2": 2.61, "PBE0-D3(BJ)": 2.56}, "products": {"r²SCAN+rVV10": 1.72, "r²SCAN": 1.83, "rev-vdW-DF2": 1.69, "PBE0-D3(BJ)": 1.59}}, "barrier_eV": {"r²SCAN+rVV10": 2.77, "r²SCAN": 2.79, "rev-vdW-DF2": 2.78, "PBE0-D3(BJ)": 2.73}, "r²SCAN+rVV10": {"zero-point_energies_to_add_eV": {"before the top": 0.03, "top": 0.14, "products": 0.3}, "top's_imaginary_wavenumber_with_the_rest_of_the_film_held_per_cm": 829, "bare_film": {"M's_neighbours_Å": "O 1.66, O 1.66, N 1.73, C 1.89", "X's_neighbours_Å": "Si 1.70, Si 1.73, Si 1.74", "angles_at_X_from_M_degrees": [116, 118], "distances_Å": {"M–X": 1.73}, "Bader_charges": {"M": 3.09, "X": -2.32}, "gap_at_Γ_eV": {"r²SCAN+rVV10": 4.68, "PBE0-D3(BJ)": 6.46}}, "before the top": {"distances_Å": {"M–X": 1.73, "M–Y": 5.38, "Y–H": 0.75, "X–H": 4.91}, "Bader_charges": {"M": 3.09, "X": -2.32, "Y": 0.01, "H": -0.01}, "Y's_neighbours_Å": "H 0.75", "gap_at_Γ_eV": {"r²SCAN+rVV10": 4.71, "PBE0-D3(BJ)": 6.5}}, "top": {"distances_Å": {"M–X": 1.91, "M–Y": 1.71, "Y–H": 1.2, "X–H": 1.16}, "Bader_charges": {"M": 3.06, "X": -2.13, "Y": -0.59, "H": 0.42}, "gap_at_Γ_eV": {"r²SCAN+rVV10": 4.32, "PBE0-D3(BJ)": 6.0}}, "products": {"distances_Å": {"M–X": 2.09, "M–Y": 1.5, "Y–H": 3.2, "X–H": 1.03}, "Bader_charges": {"M": 2.99, "X": -2.0, "Y": -0.68, "H": 0.44}, "Y's_neighbours_Å": "Si 1.50", "gap_at_Γ_eV": {"r²SCAN+rVV10": 4.63, "PBE0-D3(BJ)": 6.35}}, "atoms_about_M_at_the_top_Å": "Si(M) 0.00 0.00 0.00; O -0.01 1.28 -1.07; O 1.42 -0.82 0.33; H(Y) -0.03 -0.97 -1.40; H(H) -0.90 -1.44 -0.72; N(X) -1.43 -1.23 0.29; C -0.32 0.71 1.81; H -0.86 -0.10 2.31; H -1.00 1.57 1.76; Si 2.75 0.02 0.59; Si -2.94 -0.76 -0.41; O -2.90 0.84 -0.69; Si -1.00 -2.70 1.20; H 0.15 -3.06 -0.90; O -0.07 -2.20 2.48; H 0.31 -0.31 -3.40; N -0.23 -3.55 -0.09; O -2.74 -1.50 -1.86; N -4.26 -1.18 0.65", "rates": {"25 °C": {"log10_prefactor_per_s": 8.8, "log10_rate_once_there_per_s": -37.9, "log10_rate_at_1_bar_per_s": -39.4, "its_range_over_the_methods": [-41.1, -38.2], "free_energy_of_reaction_eV": 2.32}, "400 °C": {"log10_prefactor_per_s": 9.0, "log10_rate_once_there_per_s": -11.8, "log10_rate_at_1_bar_per_s": -13.9, "its_range_over_the_methods": [-14.7, -13.4], "free_energy_of_reaction_eV": 2.83}, "900 °C": {"log10_prefactor_per_s": 8.8, "log10_rate_once_there_per_s": -3.1, "log10_rate_at_1_bar_per_s": -5.3, "its_range_over_the_methods": [-5.7, -5.0], "free_energy_of_reaction_eV": 3.52}}}}], "run_times": ["r²SCAN+rVV10 relaxation of the film alone, in VASP, 3 runs (122 atoms): 182 to 243 s each on 16 vCPUs (AMD EPYC, Intel Xeon).", "a search for the reaction's paths with the learned potential PET-MAD and D3(BJ), 3 runs (124 atoms): 3,427 to 3,875 s each on 8 vCPUs (AMD EPYC).", "r²SCAN+rVV10 search for the saddle and its two sides, in VASP, with the learned potential PET-MAD choosing the steps, 6 runs (124 atoms): 1,169 to 4,276 s each on 16 vCPUs (AMD EPYC, Intel Xeon).", "r²SCAN+rVV10 relaxation of the products, in VASP, with the learned potential PET-MAD choosing the steps, 6 runs (124 atoms): 189 to 566 s each on 16 vCPUs (AMD EPYC, Intel Xeon).", "r²SCAN+rVV10 relaxation of the film once the gas is taken out, in VASP, with the learned potential PET-MAD choosing the steps, 6 runs (122 atoms): 133 to 469 s each on 16 vCPUs (AMD EPYC, Intel Xeon).", "a search for the molecule's other poses with the learned potential PET-MAD and D3(BJ), 6 runs (124 atoms): 70 to 107 s each on 4 vCPUs (AMD EPYC, Intel Xeon).", "single points in r²SCAN+rVV10, then rev-vdW-DF2, then r²SCAN, then PBE0-D3(BJ), in VASP, 22 runs (2 to 124 atoms): 162 to 1,901 s each on 16 vCPUs (AMD EPYC, Intel Xeon).", "r²SCAN+rVV10 vibrations of the reacting atoms, by finite differences, in VASP, 24 runs (122 to 124 atoms): 544 to 1,955 s each on 16 vCPUs (AMD EPYC, Intel Xeon).", "r²SCAN+rVV10 single points with no spin, opposed spins and as a triplet, in VASP, 12 runs (124 atoms): 474 to 2,261 s each on 16 vCPUs (AMD EPYC, Intel Xeon).", "r²SCAN+rVV10 relaxation of the intact molecule, in VASP, with the learned potential PET-MAD choosing the steps (124 atoms): 151 s on 16 vCPUs (AMD EPYC).", "r²SCAN+rVV10 relaxation and vibrations of the free gas, in VASP (2 atoms): 198 s on 16 vCPUs (AMD EPYC)."]}